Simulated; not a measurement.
{"formula": "Ti2RhAu", "space_group": "I4/mmm", "property": "magnetic ordering temperature, exchange couplings and magnons", "method": {"name": "r²SCAN linear response, with a classical Monte Carlo", "program": "The DFT code and UppASD 6.0.2"}, "notes": ["The spins are turned slightly, with all the electrons free to relax, and the energy is mapped on E = −Σ J e·e over pairs of unit vectors, so a positive J favours parallel spins.", "The Curie–Weiss temperature is much rougher than an ordering temperature, and can have the wrong sign where couplings compete.", "A coupling's neighbours are the number of such pairs that an atom of its first site has, on average.", "The values leave out spin–orbit coupling.", "The remaining notes are on the crystal's structure and ground state.", "r²SCAN can give a metal moments that are too large, or that the real one lacks, and can choose the wrong order."], "caution": "Some of these results are doubtful; see the notes after them.", "values": {"neel_temperature_K": 133, "mean_field_temperature_K": 268, "curie_weiss_temperature_K": 217, "model_keeps_the_order": true, "magnon_bandwidth_meV": 552, "fastest_magnon_speed_km_per_s": 12, "mean_spins_with_what_they_induce_μB": {"Ti": 0.69}, "chief_couplings": [{"pair": "Ti–Ti", "distance_Å": 2.84, "neighbours": 4, "spins": "parallel", "J_meV": 22.1}, {"pair": "Ti–Ti", "distance_Å": 3.88, "neighbours": 2, "spins": "opposed", "J_meV": -1.8}, {"pair": "Ti–Ti", "distance_Å": 4.01, "neighbours": 4, "spins": "parallel", "J_meV": -3.8}, {"pair": "Ti–Ti", "distance_Å": 5.58, "neighbours": 4, "spins": "opposed", "J_meV": -1.7}, {"pair": "Ti–Ti", "distance_Å": 5.58, "neighbours": 4, "spins": "opposed", "J_meV": 0.9}, {"pair": "Ti–Ti", "distance_Å": 5.67, "neighbours": 4, "spins": "parallel", "J_meV": -3.8}, {"pair": "Ti–Ti", "distance_Å": 6.34, "neighbours": 8, "spins": "parallel", "J_meV": 0.8}]}, "structure": {"cell": {"a": 4.01, "c": 7.753}, "sites": [["Ti", "4d", 0, 0.5, 0.25], ["Rh", "2a", 0, 0, 0], ["Au", "2b", 0, 0, 0.5]], "relaxed_in": "r²SCAN", "starting_structure": "a calculated one from the Alexandria database"}, "ground_state": {"method": "r²SCAN", "program": "dft", "energy_above_hull_meV_per_atom": 69, "magnetic_order": "antiferromagnetic"}, "notes_on_the_results": {"notes": ["In this calculation it is a metal.", "All of one atom's couplings add up to: Ti +69.3 meV. In such a sum each counts as positive where it favours this order. The model fades them out between 12 and 24 Å, and each sum is of the faded ones, though the chief couplings are given whole. In the model, parallel spins lie 6.6 meV per spin above this order, with the structure held.", "In the model this order is stable against every small turn, so no spiral, canting or other order lies lower.", "Moments this small change their size as they turn, which the model leaves out, so the temperatures may be wrong by a factor of two or more. Couplings that oppose this order cancel 43% of those that favour it. The Monte Carlo's figure is sensitive to errors in that share.", "The magnons are from linear spin-wave theory without anisotropy. The long waves' speed in the slowest direction couldn't be settled. The higher magnons would be broadened by the electrons' spin flips. The model holds these small moments at a fixed size, so its magnons may be far off.", "The response is on a k-mesh of 864 points, with a smearing of 0.1 eV.", "A metal's distant couplings converge slowly. In our test on 142 metals of up to 16 atoms, by the force theorem, a k-mesh 1.5 times as fine, with the couplings faded out by 36 Å, changed the mean-field temperature by a median 1%. It changed those stiffnesses and magnon speeds that we would give as values by a median 3%, and one in ten by over 14%, and it reversed the order's stability against small turns in 9 of the metals."]}, "run_times": {"this_property": ["r²SCAN single point (8 atoms, 128 k-points, spin-polarised, light settings): 5 s on 4 vCPUs (AMD EPYC).", "r²SCAN single point with exchange couplings (8 atoms, 864 k-points, spin-polarised): 20 min on 8 vCPUs (Intel Xeon).", "UppASD, classical Heisenberg Monte Carlo temperature scan with the model's ground state and spin waves (4 spins and 3,696 couplings per cell, supercells of some thousands of spins): 5.9 min on 4 vCPUs (AMD EPYC).", "Together these used 3.0 vCPU-hours."]}}